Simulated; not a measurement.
{"formula": "Gd3FeAlS7", "space_group": "P6_3", "property": "piezoelectric response", "method": {"name": "r²SCAN, from the Berry phases and stresses of strained cells, the Born charges and the vibrations at Γ, at 0 K, with those charges from Berry phases, and with the electronic permittivity in HSE06, in its magnetic order and averaged over that order's domains", "program": "dft", "known_error": "In our tests of r²SCAN on three crystals like wurtzite, d₃₃ was 2 to 20% from the measured one, and a soft crystal's coefficients, or those whose electrons' and atoms' parts largely cancel, can be much further off; none of those tests was on a magnet."}, "notes": ["The coefficients are the independent ones of one structural domain, in Voigt's notation, with x along a and y in the plane of a and b. e is for a held strain, and d for a free crystal. Both change sign in the inverted crystal.", "The remaining notes are on the crystal's structure and ground state.", "r²SCAN can choose the wrong magnetic order, or give one to a crystal that really has none."], "caution": "Some of these results are doubtful; see the notes after them.", "values": {"largest_longitudinal_e_C_per_m2": 1.04, "largest_longitudinal_d_pC_per_N": 14.4, "largest_shear_d_pC_per_N": 15.2, "size_of_hydrostatic_d_pC_per_N": 5.4, "largest_longitudinal_g_mV_m_per_N": 91.8, "largest_thickness_coupling_k2_percent": 7.0, "largest_shear_thickness_coupling_k2_percent": 4.4, "largest_clamped_film_e31f_C_per_m2": 0.49, "largest_harvesting_figure_GPa": 1.7, "e_C_per_m2": {"e14": -0.02, "e15": 0.11, "e31": 0.0, "e33": -1.04}, "d_pC_per_N": {"d14": -0.5, "d15": 3.0, "d31": 4.5, "d33": -14.4}, "elastic_constants_GPa": {"C11": 100, "C12": 48.9, "C13": 47.0, "C33": 102, "C44": 37.0}}, "structure": {"cell": {"a": 9.702, "c": 6.155}, "sites": [["Gd", "6c", 0.1531, 0.3773, 0], ["Fe", "2a", 0, 0, 0.3249], ["Al", "2b", "1/3", "2/3", 0.4238], ["S", "2b", "1/3", "2/3", 0.7859], ["S", "6c", 0.0924, 0.5706, 0.2719], ["S", "6c", 0.1, 0.2357, 0.5839]], "relaxed_in": "r²SCAN", "starting_structure": "a calculated one from the Open Quantum Materials Database"}, "ground_state": {"method": "r²SCAN", "program": "dft", "energy_above_hull_meV_per_atom": 8, "magnetic_order": "ferrimagnetic", "kind_of_order_is_decided_in_this_method": false}, "notes_on_the_results": {"notes": ["Perturbation theory here doesn't take r²SCAN with spin, so the electronic permittivity, on which k² and g rest in part, is HSE06's. The field's k-mesh was a little too coarse. So HSE06's response is corrected by half of the change that PBEsol+U shows from that mesh to a converged one, since HSE06's electronic permittivity changed by about that share in our tests. Uncorrected, the mean electronic permittivity is 6.36. In our tests HSE06's electronic permittivity was 5% below the measured one in MnO, and 7 to 25% below PBEsol+U's in four oxides.", "The longitudinal e is largest in size along c, at −1.04 C/m². Of that, −0.08 comes from the electrons with the atoms held, and −0.96 from the atoms' shifts, to which the vibration at 182 cm⁻¹ (66% S, 18% Fe and 14% Gd, by kinetic energy) gives −0.75.", "A plate's most nearly longitudinal thickness vibration has a coupling k² of up to 7.0%, with the plate's normal along c. Along it, the static permittivity with the cell held is 16.1, and the stiffness against stretching is 102 GPa. A shear thickness vibration's k² is up to 4.4%, with the normal along any direction 34° from c. Its motion is along (x, y, z) = (0.82, 0.01, −0.57) if the normal lies between x and z, with an e of 0.43 C/m² in size and a stiffness at zero field of 28.4 GPa. The static permittivity along that normal is 16.1.", "In a film that its substrate holds in the plane, the transverse coefficient e₃₁,f, which is the charge on its faces for a stretch in the plane, is up to 0.49 C/m² in size, with the film's normal along any direction 58° from c. With that normal, e₃₁,f is −0.49 C/m² for a stretch along (x, y, z) = (−0.52, 0.02, 0.85) if the normal lies between x and z, against +0.01 for one across that. Of the −0.49, −0.07 comes from the electrons with the atoms held, and −0.42 from the atoms' shifts, to which the vibration at 182 cm⁻¹ (66% S, 18% Fe and 14% Gd, by kinetic energy) gives −0.27. The harvesting figure e₃₁,f²/ε is up to 1.7 GPa, with the normal along any direction 59° from c, where the film's relative permittivity is 16.3.", "In size, the largest longitudinal d is 14.4 pC/N, along c. The largest voltage coefficient g of a plate with electrodes on its faces, which is d over the free crystal's permittivity, both along its normal, is 91.8 mV m/N, along c. The largest shear coefficient of any cut is 15.2 pC/N in size, with the field along any direction 34° from c, and the shear in a plane that contains the field. The hydrostatic coefficient, which is the polarisation that an equal pressure on all sides gives, is 5.4 pC/N in size. For a field along the polar axis, in whichever sense gives the larger result, the least of the three principal strain coefficients is −5.1 pC/N.", "A comparison in PBEsol, with a U of 3.5 eV on Fe, on the crystal relaxed again, gave no result. One of its runs stopped before its end. That relaxation, and any run in PBEsol with phonons or Berry phases, count in this record's times, but not in its values.", "The remaining notes are on the crystal's structure and ground state.", "The magnetic order is undecided, since the lowest states are too close to rank with confidence.", "In its magnetic order, a distortion strains the crystal by up to 0.4% and shifts atoms by up to 0.03 Å, which is averaged out in the structure that is given.", "Without a U, the gap in r²SCAN of a compound with moments on an open d shell can be several times too narrow."]}, "run_times": {"this_property": ["r²SCAN finite-difference Γ-point phonons with their ground state (24 atoms, 60 k-points, spin-polarised): 1.8 h on 16 vCPUs (AMD EPYC).", "r²SCAN single point with Berry-phase polarisation, 158 runs (24 atoms, spin-polarised): from 71 s (96 k-points) to 15 min (200 k-points) on 16 vCPUs, summing to 7.2 h.", "HSE06 single point (24 atoms, 24 k-points, spin-polarised): 4.2 min on 16 vCPUs (AMD EPYC).", "HSE06 DFPT permittivity and Born charges with their ground state, with its SCF unconverged (24 atoms, 24 k-points, spin-polarised): 2.4 min on 32 vCPUs (AMD EPYC).", "HSE06 DFPT permittivity and Born charges with their ground state (24 atoms, 24 k-points, spin-polarised): 5.3 h on 32 vCPUs (AMD EPYC).", "PBEsol+U single point, 4 runs (24 atoms, spin-polarised): from 22 s (24 k-points) to 93 s (96 k-points) on 16 vCPUs (AMD EPYC), summing to 3.2 min.", "PBEsol+U single point, 4 runs (24 atoms, 12 k-points, spin-polarised, light settings): 27 to 60 s each on 4 vCPUs, summing to 2.9 min.", "PBEsol+U search for the lowest filling of the orbitals, 3 runs (24 atoms, 8 k-points, spin-polarised, light settings): 63 s to 3.0 min each on 4 vCPUs, summing to 5.9 min.", "PBEsol+U single point with band energies, 6 runs (24 atoms, spin-polarised): from 46 s (80 k-points, bands at 15 k-points) to 2.0 min (96 k-points, bands at 119 k-points) on 16 vCPUs (AMD EPYC), summing to 8.4 min.", "PBEsol+U DFPT permittivity and Born charges with their ground state, with its SCF unconverged, 2 runs (24 atoms, spin-polarised): 5.3 min (60 k-points) and 7.0 min (24 k-points) on 16 vCPUs.", "PBEsol+U DFPT permittivity and Born charges with their ground state, 2 runs (24 atoms, spin-polarised): 59 min (24 k-points) and 2.8 h (60 k-points) on 16 vCPUs (Intel Xeon).", "PBEsol+U relaxation (24 atoms, 24 k-points, spin-polarised, 7 steps): 60 s on 16 vCPUs (AMD EPYC).", "PBEsol+U DFPT Γ-point phonons, permittivity and Born charges with their ground state, unfinished (24 atoms, 60 k-points, spin-polarised): 6.7 h on 16 vCPUs (Intel Xeon).", "Together these used 492 vCPU-hours."]}}